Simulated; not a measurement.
{"formula": "Nd2Ir3Ge5", "space_group": "Ibam", "property": "Bader charges", "method": {"name": "r²SCAN, with Bader's analysis of the density", "program": "our DFT code", "known_error": "In our tests on ten compounds of lanthanides with 4f in the core, our DFT code's charge on the lanthanide was 0.03 to 0.08 e higher than VASP's, and no other element's differed by more."}, "notes": ["Sites are numbered by element in the order of the structure's list, and are given only where an element's atoms differ by 0.05 e or more.", "A Bader charge is not an oxidation state: in a salt it's usually smaller, and in an alloy it also counts how the atoms share the space.", "Our own script averages the atoms' charges, and gives any maximum of the density on a bond between two like atoms of a non-metal or metalloid to those atoms.", "Electrons between the atoms, as in an electride, count as an atom's unless the density has a maximum there.", "The values leave out spin–orbit coupling.", "The remaining notes are on the crystal's structure and ground state.", "Nd is calculated as trivalent, with its 4f electrons held in the core, so their moment and levels are left out. Its PAW file is pslibrary's, regenerated with an added f projector that was set by agreement with VASP.", "The ground state's values with spin–orbit coupling are our DFT code's without it, plus the changes that VASP finds in r²SCAN, since our DFT code can't add it with our PAW files that hold 4f electrons in the core."], "structure": {"cell": {"a": 10.2, "b": 11.9, "c": 6.095}, "sites": [["Nd", "8j", 0.2289, 0.3678, 0], ["Ir", "4a", 0, 0, 0.25], ["Ir", "8j", 0.1102, 0.6409, 0], ["Ge", "4b", 0.5, 0, 0.25], ["Ge", "8g", 0, 0.2259, 0.25], ["Ge", "8j", 0.1588, 0.1006, 0]], "relaxed_in": "r²SCAN", "starting_structure": "a calculated one from the Materials Project"}, "values": {"mean_charges_e": {"Nd": 1.63, "Ir": -1.16, "Ge": 0.05}, "charges_of_unlike_sites_e": {"Ir1": -0.92, "Ir2": -1.28, "Ge1": 0.15, "Ge2": 0.05, "Ge3": -0.02}, "mean_basin_volumes_Å3": {"Nd": 18.8, "Ir": 22.1, "Ge": 16.2}}, "ground_state": {"method": "r²SCAN", "program": "our DFT code", "energy_above_hull_meV_per_atom": 0, "magnetic_order_without_4f_moments": "none"}, "run_times": {"this_property": ["Our DFT code, r²SCAN single point with Bader charges (20 atoms, 288 k-points): 26 s on 16 vCPUs (AMD EPYC)."]}}